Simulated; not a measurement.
{"formula": "SiC", "space_group": "P3m1", "property": "surface energy and band edges", "of": {"face": "(0 0 0 1)", "terminations": ["C, with Si at 0.62 Å beneath it as cut", "Si, with C at 0.63 Å beneath it as cut"], "pattern": "1 of 2 that end so"}, "method": {"name": "r²SCAN on a slab", "program": "dft"}, "notes": ["The cut breaks 12.2 Si–C (1.89 Å) bonds per nm², for the two new faces together.", "The slab's two sides differ, so its energy and stress are their means, and any pair of numbers is in the order of the terminations.", "The slab is bare and stoichiometric. A learned potential (PET-OMat) chose its cut.", "The remaining notes are on the crystal's structure and ground state.", "The gap in r²SCAN is typically 20 to 30% too narrow, by our tests."], "caution": "Some of these results are doubtful; see the notes after them.", "structure": {"cell": {"a": 3.078, "c": 25.182}, "sites": [["Si", "1a", 0, 0, 0], ["Si", "1a", 0, 0, 0.2001], ["Si", "1a", 0, 0, 0.4001], ["Si", "1a", 0, 0, 0.6002], ["Si", "1b", "1/3", "2/3", 0.1001], ["Si", "1b", "1/3", "2/3", 0.5002], ["Si", "1b", "1/3", "2/3", 0.8001], ["Si", "1c", "2/3", "1/3", 0.3001], ["Si", "1c", "2/3", "1/3", 0.7], ["Si", "1c", "2/3", "1/3", 0.9001], ["C", "1a", 0, 0, 0.075], ["C", "1a", 0, 0, 0.275], ["C", "1a", 0, 0, 0.4751], ["C", "1a", 0, 0, 0.6752], ["C", "1b", "1/3", "2/3", 0.1753], ["C", "1b", "1/3", "2/3", 0.5754], ["C", "1b", "1/3", "2/3", 0.8753], ["C", "1c", "2/3", "1/3", 0.3753], ["C", "1c", "2/3", "1/3", 0.775], ["C", "1c", "2/3", "1/3", 0.9751]], "relaxed_in": "r²SCAN", "starting_structure": "a measured one from the Crystallography Open Database", "slab": {"atoms": 40, "thickness_A": 50.4, "surface_cell": {"a": 3.08, "b": 3.08, "gamma": 120.0}}}, "values": {"mean_surface_energy_J_per_m2": null, "ionisation_energy_eV": null, "electron_affinity_eV": null}, "ground_state": {"method": "r²SCAN", "program": "dft", "energy_above_hull_meV_per_atom": 0, "magnetic_order": "none"}, "notes_on_the_results": {"notes": ["As cut, the slab has an electric field inside, from a polar cut or from charge that passes between its sides, and it wasn't relaxed. Another termination of this face needn't have one. Such a field tilts a slab's levels, and makes its energy depend on its thickness. So its figures are unreliable, and none is given as a value."], "on_the_method": {"known_error": "None applies, since it gives no value."}}, "run_times": {"this_property": ["The learned potential PET-OMat, first guess at the structure, which DFT may not use (20 atoms): 12 s on 4 vCPUs (AMD EPYC).", "The learned potential PET-OMat, screening and relaxations of candidate slabs, 5 runs: from 54 s (at most 128 atoms, 1 face) to 3.9 min (at most 200 atoms, 7 faces) on 16 vCPUs (AMD EPYC), summing to 11 min.", "r²SCAN relaxation in a fixed cell, 5 runs (cell with vacuum): from 23 s (140 atoms, 4 k-points, 5 steps) to 2.5 min (220 atoms, 5 k-points, 4 steps) on 16 vCPUs, summing to 7.8 min.", "r²SCAN single point, 15 runs: from 12 s (80 atoms, 7 k-points, cell with vacuum) to 5.3 min (120 atoms, 54 k-points, cell with vacuum) on 16 vCPUs, summing to 18 min.", "r²SCAN single point, 6 runs: from 10 s (20 atoms, 49 k-points) to 68 s (20 atoms, 264 k-points) on 4 vCPUs (Intel Xeon), summing to 3.8 min.", "r²SCAN single point with band energies (220 atoms, 12 k-points, bands at 14 k-points, cell with vacuum): 10 min on 16 vCPUs (Intel Xeon).", "r²SCAN single point with band energies, 2 runs (20 atoms, bands at 1 k-point): 9 s (49 k-points) and 12 s (64 k-points) on 4 vCPUs (Intel Xeon).", "HSE06 single point, 3 runs: from 28 s (20 atoms, 64 k-points) to 4.9 min (80 atoms, 7 k-points, cell with vacuum) on 16 vCPUs, summing to 8.4 min.", "Together these used 15 vCPU-hours.", "These runs were for 5 cuts of its faces together."]}}